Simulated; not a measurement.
{"formula": "Mn2(PO4)3", "space_group": "R-3", "property": "relaxed structure and formation energy", "method": {"name": "r²SCAN+U (U = 1.7 eV on Mn)", "program": "dft", "known_error": "On oxides and halides with a U in our tests, it missed measured formation enthalpies by 0.03 eV per atom and volumes by 1% on average. Its competing phases and elements may have used any of our builds. Put on one zero, their energies agreed within 0.13 meV per atom in nine of ten, but about one magnetic run in fifty ended in another state."}, "notes": ["A learned potential took the relaxation's first steps, and DFT finished it. No distortion of lower symmetry was looked for, except any that an order of spins or orbitals brings, so the crystal may be unstable against one.", "The hull is built from a list of measured and predicted phases of these elements, in the same method. Most of those were relaxed by a learned potential and then loosely by DFT, which in a few left the potential's cell as it was.", "The energies of the metals with a U, and of O₂, F₂ and Cl₂, each have a shift that is fitted to measured formation enthalpies.", "The states at the Fermi level are averaged over about 0.1 eV.", "A label such as Mn1 counts that element's sites, in the structure's order.", "The formation energy is relative to Mn's fitted energy, black P (measured enthalpies usually start from red P or else from white P, which lies higher) and O₂'s fitted energy.", "r²SCAN+U can choose the wrong magnetic order, or give one to a crystal that really has none."], "caution": "Some of these results are doubtful; see the notes after them.", "values": {"formation_energy_eV_per_atom": -2.067, "energy_above_hull_meV_per_atom": 82, "band_gap_eV": 0.0, "states_at_fermi_level_per_eV_per_atom": 0.43, "unenhanced_sommerfeld_coefficient_mJ_per_K2_per_mol_of_atoms": 1.02, "density_g_per_cm3": 3.24, "volume_Å3_per_atom": 11.9, "magnetic_order": "ferrimagnetic", "kind_of_order_is_decided_in_this_method": false, "net_moment_μB_per_formula_unit": 1.0, "dimensions_of_bonding": 3, "is_polar": false, "nearest_neighbours_Å": {"P–O": 1.52, "Mn–O": 1.87}, "neighbours": {"Mn1 and Mn2": "6 O at 1.87 to 1.89 Å [MnO₆ octahedron, angles 85 to 96°]", "P": "4 O (1 at 1.52, 2 at 1.53 and 1 at 1.54 Å)", "O1, O2, O3 and O4": "1 P at 1.52 to 1.54 Å and 1 Mn at 1.87 to 1.89 Å (P–O–Mn 136 to 154°)"}, "lowest_mixture_of_other_formulas": [{"formula": "MnP2O7", "space_group": "P-1", "share_of_atoms": 0.588, "formation_energy_eV_per_atom": -2.249, "structure_is_from": "the Materials Project"}, {"formula": "MnPO4", "space_group": "P2_1/c", "share_of_atoms": 0.353, "formation_energy_eV_per_atom": -2.34, "structure_is_by_analogy": true}, {"formula": "O2", "share_of_atoms": 0.059}], "energy_above_that_mixture_meV_per_atom": 82}, "structure": {"cell": {"a": 8.086, "c": 21.431}, "sites": [["Mn", "6c", 0, 0, 0.14], ["Mn", "6c", 0, 0, 0.3531], ["P", "18f", 0.0005, 0.2853, 0.7494], ["O", "18f", 0.0033, 0.8104, 0.1889], ["O", "18f", 0.0331, 0.1989, 0.0875], ["O", "18f", 0.0833, 0.2168, 0.6972], ["O", "18f", 0.092, 0.2218, 0.403]], "relaxed_in": "r²SCAN+U (U = 1.7 eV on Mn)", "before_relaxation": {"source": "a calculated one from the Materials Project", "space_group": "R-3", "cell": {"a": 8.159, "c": 22.246}, "sites": [["Mn", "6c", 0, 0, 0.1429], ["Mn", "6c", 0, 0, 0.3498], ["P", "18f", 0.0001, 0.2877, 0.7491], ["O", "18f", 0.0095, 0.8098, 0.1908], ["O", "18f", 0.0411, 0.2043, 0.0901], ["O", "18f", 0.0902, 0.2242, 0.699], ["O", "18f", 0.0918, 0.2228, 0.3999]]}}, "notes_on_the_results": {"notes": ["Through its 6 O, each Mn shares corners with 6 P. Through its 4 O, P shares corners with 4 Mn.", "No other structure of this formula was found to lie lower.", "The magnetic order is undecided, since the lowest states are too close to rank with confidence.", "The starting structure's symmetry leaves electrons in a partly filled degenerate level, so strains that split it were tried too, and led to this state.", "Occupations of the d shells' natural orbitals, out of 1 for each spin, with U = 1.7 eV on Mn: Mn1, majority 0.99 × 3, 0.43 × 2 and minority 0.30 × 2, 0.14 × 3; Mn2, majority 0.99 × 3, 0.46 × 2 and minority 0.30 × 2, 0.14, 0.12 × 2.", "The electrons with a U may settle in several states, and this is the lowest that a search found in this cell.", "Any gap is under 0.05 eV. Its Fermi level lies about 0.1 eV below a gap of about 1.9 eV, with 2 holes between them for every 34 atoms.", "The crystal comes out as a metal with its U, which suits insulators: a U favours moments, and an order of charges or orbitals that would open a gap can be missed."]}, "run_times": {"relaxation_and_ground_state": ["The learned potential PET-OMat, first guess at the structure, which DFT may not use (34 atoms): 11 s on 4 vCPUs (AMD EPYC).", "r²SCAN+U single point, 11 runs: from 13 s (34 atoms, 4×4×4 k-mesh, light settings) to 1.7 min (34 atoms, 4×4×4 k-mesh, spin-polarised, light settings) on 4 vCPUs, summing to 9.4 min.", "r²SCAN+U single point, 13 runs (spin-polarised): from 17 s (34 atoms, 4×4×4 k-mesh, light settings) to 65 s (68 atoms, 32 k-points, light settings) on 16 vCPUs, summing to 7.4 min.", "r²SCAN+U single point, 3 runs (68 atoms, 32 k-points, spin-polarised, light settings): 4 to 5 s each on one H100 GPU, summing to 13 s.", "r²SCAN+U search for the lowest filling of the orbitals, 2 runs (34 atoms, spin-polarised, light settings): 75 s (8 k-points) and 2.5 min (9 k-points) on 4 vCPUs.", "r²SCAN+U relaxation (34 atoms, 100 k-points, spin-polarised, 6 steps): 32 s on 16 vCPUs (AMD EPYC).", "r²SCAN+U single point, 23 runs (spin-polarised, light settings): from 6 s (34 atoms, 4×4×4 k-mesh) to 88 s (68 atoms, 32 k-points) on 16 vCPUs (AMD EPYC), summing to 12 min.", "r²SCAN+U relaxation, 8 runs (spin-polarised): from 89 s (34 atoms, 6×6×6 k-mesh, 2 steps) to 6.2 min (68 atoms, 60 k-points, 17 steps) on 16 vCPUs (AMD EPYC), summing to 25 min.", "r²SCAN+U single point with band energies, 3 runs (34 atoms, 6×6×6 k-mesh, spin-polarised): from 2.4 min (bands at 45 k-points) to 4.8 min (bands at 260 k-points) on 16 vCPUs (AMD EPYC), summing to 10 min.", "Together these used 15 vCPU-hours and 13 s of an H100."]}}